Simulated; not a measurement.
{"formula": "TaMnP", "space_group": "Pnma", "property": "surface energy and work function", "of": {"face": "(1 0 0)", "terminations": ["Ta, with Ta at 0.41 Å beneath it as cut", "Mn, with P at 0.57 Å beneath it as cut"]}, "method": {"name": "r²SCAN on a slab", "program": "dft", "known_error": "In our r²SCAN tests on four faces of Fe and Ni, work functions were 0.25 to 1.0 eV too low, and Fe's mean surface energy matched measurement; other magnets' are untested."}, "notes": ["The slab was started in the crystal's magnetic order, and no other was tried at the face.", "The surface stress is rough: in our test on one face of a metal, it went from 0.8 to 1.9 N/m with the mesh and the thickness.", "The moments are sizes, for each element's outermost atoms, however deep those lie. Each is within a sphere whose radius is about 0.4 of its atom's shortest bond, so a change in that bond at the face changes the value by that alone.", "The cut breaks 23.4 Ta–Mn (2.78 to 2.98 Å), 19.5 Ta–P (2.56 to 2.64 Å), 7.8 Mn–Mn (2.62 Å), 7.8 Mn–P (2.36 Å) and 7.8 Ta–Ta (3.33 Å) bonds per nm², for the two new faces together.", "The slab's two sides differ, so its energy and stress are their means, and any pair of numbers is in the order of the terminations.", "The slab is bare and stoichiometric. A learned potential (PET-OMat) chose its cut and starting positions, from which r²SCAN relaxed it, with its middle held. A reconstruction may have been missed, and no other thickness was tried.", "The values leave out spin–orbit coupling.", "The remaining notes are on the crystal's structure and ground state.", "r²SCAN can give a metal moments that are too large, or that the real one lacks, and can choose the wrong order."], "values": {"mean_surface_energy_J_per_m2": 2.32, "work_function_eV": [4.29, 3.77], "mean_tensile_surface_stress_averaged_over_directions_N_per_m": 1.4, "outer_atoms_move_out_from_slab_middle_A": [{"Ta": -0.14}, {"Mn": 0.01}], "moment_within_spheres_of_topmost_atoms_μB": [{"Mn": 3.35}, {"Mn": 3.43}], "their_moment_within_spheres_in_the_crystal_μB": [{"Mn": 2.31}, {"Mn": 2.31}]}, "structure": {"cell": {"a": 6.187, "b": 3.489, "c": 7.361}, "sites": [["Ta", "4c", 0.033, 0.25, 0.1664], ["Mn", "4c", 0.1398, 0.25, 0.5614], ["P", "4c", 0.2676, 0.25, 0.8673]], "relaxed_in": "r²SCAN", "starting_structure": "a calculated one from the Materials Project", "slab": {"atoms": 24, "thickness_A": 12.4, "surface_cell": {"a": 3.49, "b": 7.36, "gamma": 90.0}}}, "ground_state": {"method": "r²SCAN", "program": "dft", "energy_above_hull_meV_per_atom": 0, "magnetic_order": "antiferromagnetic"}, "notes_on_the_results": {"notes": ["Another cut of this face gives 2.48 J/m², as the mean of its two sides."]}, "run_times": {"this_property": ["The learned potential PET-OMat, first guess at the structure, which DFT may not use (12 atoms): 14 s on 4 vCPUs (Intel Xeon).", "The learned potential PET-OMat, screening and relaxations of candidate slabs, 3 runs (at most 96 atoms): from 45 s (1 face) to 3.5 min (13 faces) on 16 vCPUs (AMD EPYC), summing to 5.1 min.", "r²SCAN relaxation in a fixed cell, 4 runs (spin-polarised, cell with vacuum): from 61 s (24 atoms, 66 k-points, 7 steps) to 4.1 min (48 atoms, 33 k-points, 7 steps) on 16 vCPUs (AMD EPYC), summing to 11 min.", "r²SCAN single point, 8 runs (spin-polarised): from 33 s (12 atoms, 1,296 k-points) to 3.9 min (48 atoms, 64 k-points, cell with vacuum) on 16 vCPUs, summing to 15 min.", "Together these used 8.4 vCPU-hours.", "These runs were for 4 cuts of its faces together."]}}